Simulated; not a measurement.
{"formula": "LuPd", "space_group": "Pm-3m", "property": "relaxed structure and ground state", "method": {"name": "r²SCAN+D4", "program": "dft", "in_general": "The crystal is relaxed with density functional theory in a plane-wave PAW code, using r²SCAN+D4, with spin. That is r²SCAN, a meta-GGA functional, with the D4 correction for dispersion forces. DFT starts from a learned potential's guess (PET-MAD or PET-OMat) where that lies near the starting structure, and from the starting structure too where the guess goes far. A few collinear magnetic orders are tried wherever a moment survives, and the relaxation keeps the starting symmetry unless such an order lowers it. All this is at 0 K, for perfectly ordered crystals, without zero-point energy, spin–orbit coupling or a Hubbard U. D4 adds an attraction between pairs of atoms, whose strength goes by their elements, their numbers of neighbours and their estimated charges, and a term for triples. For many elements the pairs' strength can change abruptly with the number of neighbours, which put steps of up to 40 meV per atom in the energies of their measured crystals as we scaled the cells. Such steps turned up with Be, Na, Mg, K, Ca, Cr, Mn, Fe, Co, Ni, Rb, Sr, Tc, Ru, Pd, In, Sn, Cs, Ba, Eu, Re, Os, Tl and Pb, though seldom with some of them. Smaller ones, of up to about 7 meV per atom, also turned up with some of the other elements, most often Mo and W."}, "notes": ["The dispersion term of r²SCAN+D4 can change abruptly with an atom's number of neighbours. As we scaled measured crystals' cells, this put steps of up to 23 meV per atom in the energies of some with Pd. We didn't check this crystal or its elements' references for such a step. One could make its cell and energy wrong."], "values": {"volume_Å3_per_atom": 19.79, "density_g_per_cm3": 11.8, "formation_energy_eV_per_atom": -0.934, "band_gap_eV": 0.0, "magnetic_order": "none"}, "structure": {"cell": {"a": 3.408}, "sites": [["Lu", "1a", 0, 0, 0], ["Pd", "1b", 0.5, 0.5, 0.5]], "relaxed_in": "r²SCAN+D4", "starting_structure": "a measured one from the Crystallography Open Database", "before_relaxation": {"space_group": "Pm-3m", "cell": {"a": 3.422}, "sites": [["Lu", "1a", 0, 0, 0], ["Pd", "1b", 0.5, 0.5, 0.5]]}}, "measured": ["Measured at an unlisted temperature: a = 3.422 Å (Walter and Wohlleben, Physical Review B 35, 3576, 1987; COD 1523057). The relaxed volume is 1.2% smaller."], "notes_on_the_results": {"notes": ["Relaxed LuPd: space group Pm-3m, 2 atoms in the primitive cell, 19.79 Å³ per atom, 11.80 g/cm³", "Neighbours: Lu has 8 Pd at 2.95 Å and 6 Lu at 3.41 Å. Pd has 8 Lu at 2.95 Å and 6 Pd at 3.41 Å.", "Formation energy: −0.934 eV per atom, from hcp Lu (space group P6_3/mmc, ferromagnetic in r²SCAN+D4, unlike the real metal; the moments lower it by about 25 meV per atom) and fcc Pd (space group Fm-3m, ferromagnetic in r²SCAN+D4, unlike the real metal; the moments lower it by about 10 meV per atom).", "Magnetism: no moments. No lower state came from starting with parallel spins.", "Band gap (r²SCAN+D4): none, so it is a metal. The density of states at the Fermi level, averaged over about 0.1 eV, is 0.52 per eV per atom."]}, "run_times": {"this_calculation": ["r²SCAN+D4 single point, 4 runs (2 atoms): from 2 s (256 k-points, spin-polarised) to 3 s (1,372 k-points, spin-polarised, light settings) on 4 vCPUs (AMD EPYC), summing to 11 s.", "r²SCAN+D4 relaxation, 2 runs (2 atoms): 4 s (2,916 k-points, 4 steps) and 7 s (5,324 k-points, 5 steps) on 4 vCPUs (AMD EPYC).", "r²SCAN+D4 single point with band energies (2 atoms, 1,024 k-points, bands at 190 k-points): 4 s on 4 vCPUs (AMD EPYC).", "Together these used 1.7 vCPU-minutes."]}}